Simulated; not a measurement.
{"material": "amorphous Hf₆₀Y₄₀ oxynitride with 42% N", "family": "amorphous high-κ oxides", "design": {"base": "Hf", "second": "Y", "second_percent": 40, "third": null, "third_percent": 0, "fourth": null, "fourth_percent": 0, "nitrogen": 42}, "nominal_atomic_percent": {"Hf": 24.12, "N": 25.12, "O": 34.68, "Y": 16.08}, "method": "One cell of this glass, which learned potentials quenched from the melt and DFT then relaxed. One cell's values scatter about the glass's. Springs kept the hot anions from pairing. So fast a quench leaves more disorder than a real glass has, and the composition may really crystallise or unmix. VASP then calculated the cells in r²SCAN+rVV10 at one k-point, without spin. A cell counts as relaxed if no force is over 0.15 eV/Å. A learned potential proposes how the ions follow a strain or a field, and directions in which it slides are pinned. That can leave one cell's modulus a fifth too high. The moduli are Voigt's averages, an upper bound. Neighbours are counted within 1.32 times the cation's usual distance to its three nearest anions, and their means are over the cations. The mean bond length averages each kind of bond's median. The formation energy is from the elements' crystals and molecules, whose runs had their own cutoff and k-meshes, with no correction. The electrons' responses are plain r²SCAN's. The spectrum is of independent electrons on a finer mesh, with the empty bands raised by HSE06's shift. Tauc's line is fitted where α is 30,000 to 200,000 per cm, and no gap is given where it ends well below the cells' lowest transitions. The index is at 633 nm, from ε∞ in a finite field, with that spectrum's dispersion.", "check_against_measurements": {"summary": "Against measurements on dense films and bulk glasses of oxides and oxynitrides, this method's mean error, and its root-mean-square error in a change, were: density 1% low and 5% (45 cases); Young's modulus 18% low and 21% (29 cases); index 1% high and 3% (34 cases); dielectric constant κ 3% low and 37% (76 cases); Tauc gap 13% low and 23% (31 cases, and 1 with no value). Over amorphous materials of all sorts, they were 1% high and 2% for 50 bond lengths, and 1% high and 13% for 53 coordination numbers. No formation energy or thermal conductivity was compared.", "properties": {"density": {"bar": "met", "least_change_taken_as_resolved": "12%"}, "Young's modulus": {"bar": "missed, with an error in a change of 21% (23% among films), against a bar of 11% and 64% for predicting no change", "least_change_taken_as_resolved": "26%"}, "refractive index": {"bar": "missed, with an error in a change of 4.1% among films, against a bar of 3.5% and 19% for predicting no change", "least_change_taken_as_resolved": "7%"}, "dielectric constant κ": {"bar": "missed, with an error in a change of 37% (45% among films), against a bar of 15% and 90% for predicting no change", "least_change_taken_as_resolved": "57%"}, "Tauc gap": {"bar": "missed, with an error in a change of 23%, against a bar of 9% and 39% for predicting no change", "least_change_taken_as_resolved": "26%"}, "mean bond length": {"bar": "missed, with an error in a change of 2.7% among films, against a bar of 2% and 22% for predicting no change", "least_change_taken_as_resolved": "4%"}, "mean coordination number": {"bar": "missed, with an error in a change of 13% (15% among films), against a bar of 10% and 69% for predicting no change", "least_change_taken_as_resolved": "17%"}}}, "atoms_in_the_cell": {"Hf": 23, "N": 24, "O": 34, "Y": 16}, "density_g_per_cm3": 7.925, "youngs_modulus_gpa": 126.186, "mean_coordination": 5.846, "mean_bond_length_angstrom": 2.211, "formation_energy_ev_per_atom": -2.903, "bulk_modulus_gpa": 117.513, "shear_modulus_gpa": 47.76, "failures": [], "structure_from_the_learned_potential": {"cubic_cell_side_angstrom": 11.044, "positions_angstrom": {"Hf": [[0.637, 1.874, 10.133], [3.845, 10.887, 7.713], [3.915, 2.665, 9.152], [6.456, 0.722, 6.322], [3.109, 0.013, 10.95], [9.083, 8.684, 5.773], [2.858, 2.979, 1.146], [0.306, 10.62, 1.324], [6.115, 10.819, 10.767], [0.834, 10.592, 7.444], [5.898, 10.659, 2.832], [3.08, 8.008, 9.532], [7.903, 3.108, 3.727], [7.812, 6.138, 6.863], [10.4, 5.564, 5.017], [5.583, 3.861, 6.654], [5.185, 8.364, 5.205], [6.676, 5.929, 3.612], [4.997, 2.663, 4.004], [8.527, 0.937, 1.361], [1.057, 5.406, 1.434], [10.362, 0.384, 4.909], [8.306, 8.591, 2.275]], "N": [[10.149, 0.321, 2.745], [6.101, 4.137, 2.929], [6.896, 1.493, 2.65], [7.442, 10.186, 1.275], [1.419, 6.919, 8.986], [7.181, 7.988, 6.187], [7.401, 1.431, 10.695], [7.578, 6.787, 1.923], [4.896, 1.657, 7.576], [4.645, 10.259, 1.218], [8.384, 5.047, 4.526], [0.202, 9.596, 5.629], [5.32, 9.965, 6.64], [1.136, 3.714, 0.035], [3.838, 3.64, 5.419], [1.656, 1.181, 0.946], [4.533, 1.484, 10.728], [6.696, 2.617, 5.386], [2.188, 0.813, 9.111], [2.208, 4.181, 2.611], [10.241, 0.552, 10.872], [1.108, 6.539, 4.735], [9.801, 6.83, 6.571], [10.824, 1.163, 6.92]], "O": [[9.021, 3.008, 1.865], [6.82, 9.053, 3.666], [1.815, 9.294, 10.855], [8.497, 10.741, 5.61], [7.837, 1.424, 7.722], [4.461, 9.886, 9.508], [4.832, 6.91, 3.495], [3.894, 1.825, 2.553], [10.532, 6.014, 10.964], [7.691, 4.168, 7.39], [4.245, 9.498, 3.832], [2.514, 0.388, 6.256], [2.442, 9.247, 7.844], [7.158, 4.45, 10.96], [1.835, 7.11, 2.031], [7.316, 9.868, 9.418], [4.169, 4.059, 0.012], [10.311, 8.734, 1.36], [5.368, 4.062, 8.701], [9.426, 8.042, 3.941], [7.254, 6.587, 8.744], [5.975, 5.631, 5.782], [1.799, 9.84, 2.651], [10.017, 3.084, 9.088], [5.117, 0.686, 4.578], [9.627, 2.365, 4.55], [4.557, 7.101, 8.588], [3.537, 7.41, 5.819], [4.061, 7.224, 0.107], [10.483, 9.555, 8.558], [0.099, 4.144, 6.262], [2.154, 3.502, 8.403], [1.112, 1.562, 4.351], [10.6, 5.043, 2.683]], "Y": [[8.851, 5.198, 1.135], [5.981, 2.846, 0.948], [6.201, 8.497, 8.226], [0.526, 4.859, 9.121], [0.091, 2.669, 2.759], [9.348, 2.846, 6.69], [8.978, 0.117, 9.043], [5.473, 5.801, 10.148], [10.98, 8.12, 10.224], [1.826, 2.598, 6.341], [7.729, 3.178, 9.314], [1.46, 7.574, 6.69], [2.862, 0.192, 3.992], [0.529, 8.258, 3.456], [3.149, 5.643, 4.336], [3.683, 8.306, 1.965]]}}, "structure_relaxed_by_dft": {"cubic_cell_side_angstrom": 11.032, "positions_angstrom": {"Hf": [[0.624, 1.891, 10.108], [3.85, 10.862, 7.691], [3.904, 2.658, 9.117], [6.476, 0.717, 6.287], [3.109, 0.005, 10.945], [9.115, 8.696, 5.827], [2.839, 2.98, 1.127], [0.319, 10.591, 1.299], [6.105, 10.795, 10.768], [0.83, 10.568, 7.423], [5.901, 10.618, 2.853], [3.075, 8.014, 9.545], [7.901, 3.109, 3.728], [7.801, 6.151, 6.874], [10.38, 5.564, 5.025], [5.576, 3.889, 6.639], [5.212, 8.329, 5.215], [6.664, 5.932, 3.582], [5.009, 2.656, 3.986], [8.532, 0.935, 1.366], [1.034, 5.418, 1.401], [10.352, 0.4, 4.871], [8.302, 8.571, 2.282]], "N": [[10.145, 0.297, 2.743], [6.099, 4.141, 2.91], [6.88, 1.495, 2.672], [7.43, 10.183, 1.314], [1.415, 6.923, 8.994], [7.204, 8.025, 6.243], [7.4, 1.417, 10.688], [7.57, 6.776, 1.879], [4.887, 1.665, 7.555], [4.643, 10.252, 1.234], [8.369, 5.056, 4.51], [0.207, 9.593, 5.607], [5.332, 9.952, 6.64], [1.148, 3.725, 11.031], [3.846, 3.639, 5.39], [1.65, 1.183, 0.922], [4.537, 1.474, 10.693], [6.695, 2.624, 5.391], [2.206, 0.839, 9.102], [2.137, 4.15, 2.6], [10.231, 0.536, 10.85], [1.1, 6.538, 4.736], [9.786, 6.815, 6.598], [10.823, 1.166, 6.927]], "O": [[9.035, 2.988, 1.88], [6.802, 8.967, 3.678], [1.788, 9.296, 10.843], [8.478, 10.756, 5.607], [7.817, 1.426, 7.719], [4.449, 9.861, 9.506], [4.812, 6.894, 3.48], [3.879, 1.844, 2.542], [10.515, 5.997, 10.929], [7.67, 4.172, 7.371], [4.264, 9.488, 3.857], [2.512, 0.369, 6.241], [2.444, 9.242, 7.85], [7.138, 4.42, 10.947], [1.872, 7.066, 2.067], [7.323, 9.825, 9.453], [4.178, 4.05, 0.023], [10.302, 8.703, 1.345], [5.335, 4.08, 8.676], [9.415, 8.064, 3.969], [7.24, 6.578, 8.768], [5.976, 5.682, 5.76], [1.819, 9.826, 2.644], [9.985, 3.086, 9.085], [5.12, 0.685, 4.578], [9.628, 2.376, 4.555], [4.531, 7.087, 8.588], [3.541, 7.391, 5.809], [4.062, 7.23, 0.122], [10.424, 9.52, 8.485], [0.1, 4.142, 6.261], [2.145, 3.511, 8.363], [1.107, 1.556, 4.345], [10.571, 5.078, 2.661]], "Y": [[8.84, 5.17, 1.106], [5.969, 2.827, 0.944], [6.185, 8.483, 8.262], [0.521, 4.851, 9.062], [0.107, 2.691, 2.773], [9.335, 2.835, 6.694], [8.951, 0.114, 9.032], [5.459, 5.79, 10.166], [10.919, 8.104, 10.178], [1.822, 2.589, 6.332], [7.701, 3.168, 9.29], [1.501, 7.55, 6.693], [2.87, 0.195, 3.987], [0.523, 8.253, 3.446], [3.119, 5.638, 4.285], [3.693, 8.294, 1.991]]}}, "run_times": ["melt and quench on the learned potential PET-MAD-S 1.6 (with VASP's single points, to correct its pressure), 6 runs (97 to 102 atoms): 9,296 to 11,703 s each on 4 vCPUs (AMD EPYC).", "r²SCAN+rVV10 relaxation in VASP, 6 runs (97 to 102 atoms): 612 to 9,118 s each on 16 vCPUs (AMD EPYC).", "r²SCAN response to a field in VASP, 4 runs (97 to 102 atoms): 1,287 to 2,889 s each on 16 vCPUs (AMD EPYC, Intel Xeon).", "r²SCAN+rVV10 force constants in VASP, 4 runs (97 to 102 atoms): 733 to 1,263 s each on 16 vCPUs (AMD EPYC).", "r²SCAN+rVV10 elastic constants in VASP, 6 runs (97 to 102 atoms): 1,063 to 1,943 s each on 16 vCPUs (AMD EPYC, Intel Xeon).", "HSE06 levels in VASP, 4 runs (97 to 102 atoms): 367 to 449 s each on 16 vCPUs (AMD EPYC, Intel Xeon).", "r²SCAN optical spectrum in VASP, 4 runs (97 to 102 atoms): 731 to 2,289 s each on 16 vCPUs (AMD EPYC, Intel Xeon)."]}